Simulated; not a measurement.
{"title": "H₂O breaking the Ge–Si back bond of (*Si)₂(*SiH)Ge(OH), with a second H₂O as the proton's relay, on Si₀.₅Ge₀.₅(100)-(2×1), with one H on each dimer atom, at site 3", "sort": "cleavage of a back bond", "process": "chemical etching, by neutral molecules or atoms in a vacuum, with no ions, light or solvent", "equation": "(*Si)₂(*SiH)Ge(OH) + H₂O(g) + H₂O(g) → (*Si)(*SiH)Ge(OH)₂ + *SiH + H₂O(g)", "notation": "A star marks an atom that is bound to the rest of the solid, a dot a dangling bond, and (g) one molecule or atom in the gas.", "surface": "Si₀.₅Ge₀.₅(100)-(2×1), with one H on each dimer atom. On the reacting Ge atom, OH took the place of H.", "molecules": ["H₂O, water"], "series": [{"series": "A molecule breaks one of a surface atom's bonds (the etchant: H₂O; the surface: Si₀.₅Ge₀.₅(100)-(2×1), with one H on each dimer atom; the site: 3; the bond: to *Si (a back bond); the atom's end groups: (OH); the atom's bonds to the solid: 3)", "what_changes": "the proton's relay", "here": "H₂O"}, {"series": "A molecule breaks one of a surface atom's bonds (the etchant: H₂O; the proton's relay: H₂O; the surface: Si₀.₅Ge₀.₅(100)-(2×1), with one H on each dimer atom; the site: 3; the atom's end groups: (OH); the atom's bonds to the solid: 3; the kind of bond: one to the solid)", "what_changes": "the bond", "here": "to *Si (a back bond)"}, {"series": "A molecule breaks one of a surface atom's bonds (the etchant: H₂O; the proton's relay: H₂O; the atom's end groups: (OH); the atom's bonds to the solid: 3; the kind of bond: one to the solid)", "what_changes": "the surface and its site, and where an atom has unlike bonds the one that breaks", "here": "Si₀.₅Ge₀.₅(100)-(2×1), with one H on each dimer atom; site 3; (*Si)₂(*SiH)Ge(OH); bond to *Si (a back bond)"}, {"series": "A molecule breaks one of a surface atom's bonds (the etchant: H₂O; the proton's relay: H₂O; the surface: Si₀.₅Ge₀.₅(100)-(2×1), with one H on each dimer atom; the site: 3; the atom's end groups at first: (OH); the kind of bond: one to the solid; the earlier steps' gas: H₂O)", "what_changes": "the number of earlier steps on that atom, and where an atom has unlike bonds the one that breaks", "here": "0, (*Si)₂(*SiH)Ge(OH), bond to *Si (a back bond)"}], "method": {"slab": "The slab was cut from the bulk crystal, with 7 atomic layers and an H-capped back. The lowest 2 layers and their H are held. For this record DFT relaxed all but the 32 held atoms of the slab's 81 (Ge₂₈Si₂₈H₂₄O), in a periodic cell of 11.07 by 11.07 Å at 90° (1.22 nm²) that is 27.5 Å high. The cell's sides and the held atoms' places were set beforehand, with our DFT code, another plane-wave PAW code.", "dft": "Plane-wave PAW DFT in VASP 6.6.1, with a cutoff of 500 eV, a 2×2 mesh of k-points shifted from Γ by 0.5 and 0.5 of a step, Gaussian smearing of 0.01 eV and a dipole correction. Each gas is one molecule in a box, at the same cutoff. The PAW datasets are VASP's Ge_GW, Ge_d, H_GW, O_GW_new and Si, whose projectors are applied in real space on slabs. Of an element's two, the one with the d shell as valence is for its atoms in the bonds that the search named, those that leave, those bound to N, O or F before the step, and a gas's. Structures were converged on r²SCAN+rVV10's own forces, to 0.03 eV/Å unless a doubt says otherwise, by our optimiser, in which a learned potential only chooses the next point. Each energy is then a single point from a fresh start, with its total moment held at a whole number. Where a closed shell on a slab had orbitals that polarise easily, or a narrow gap, a start with opposed moments was tried too, and a triplet if that won, if the gap was narrow or, in r²SCAN+rVV10, if one atom had filled and empty levels close together. A molecule with a small gap was tried at other total moments. Other methods began from r²SCAN+rVV10's moments, and on a slab kept an open shell's total. The lowest state is given, and that search can miss a lower one. The values in HSE06-D3(BJ), rev-vdW-DF2 and RPBE are such single points on r²SCAN+rVV10's structures, and not those methods' own minima or saddles. RPBE has no dispersion term, so can put a state that dispersion binds, as it does a large adsorbed molecule, far too high. The values on a finer k-mesh are single points on the same structures. Short launches in RPBE start each run, seed its spins, and print the charges of r²SCAN+rVV10's orbitals, which they then hold still. Their energies and forces, of which VASP can warn, aren't used. HSE06's exact exchange is on VASP's coarser grid (PRECFOCK = Fast), which by an estimate puts about 1% of such cases off by 0.02 to 0.05 eV, or over 10% of a small value.", "search": "Paths were searched with the potential PET-MAD (PET-MAD-S 1.6, learned from r²SCAN without spin), with D3(BJ) added. From 2 choices of reacting atoms it relaxed 179 poses with the bonds half made, tried to climb from 26 of them to saddles, and drove the bonds from 16 other starts, and found 34 paths, repeats included. 9 of the lowest paths were then tried in DFT. The record gives one that runs downhill from the gas if there is one, and otherwise the lowest, preferring those without side reactions. Each saddle has a negative curvature in DFT, and was followed down on both sides. A lower path, or another reaction altogether, may exist. Any barrier between the gas and the path's start wasn't searched for in DFT. Beside those counts, a second search from 40 new starts, with another learned potential, offered DFT two further paths. The path that is given came from it. The lowest product was also sought by a second search, from new starts. Adsorbed forms were then sought again, by 236 relaxations on PET-MAD, this time also keeping those in which a proton passes to a base. DFT relaxed none of the new forms.", "clusters": "A value “on a cluster” is the slab's in HSE06-D3(BJ), plus the named method's less HSE06-D3(BJ)'s on H20Ge3O3Si6, which is cut from each structure around the reacting atoms, with H on its 12 cut bonds. A gas is its own cluster. Those runs are PySCF's, all-electron and scalar-relativistic (X2C), with density fitting and no counterpoise correction. The functionals are in x2c-TZVPPall with added diffuse functions, and the VV10 and rVV10 terms are evaluated on densities that were converged without them. Whatever the cluster leaves out, such as most of a molecule's binding by dispersion, stays the hybrid's. As a test of the cut, the change from r²SCAN+rVV10 to HSE06-D3(BJ) in the barrier differs by 0.00 eV between cluster and slab, or 0% of that value. In six steps of deposition, ωB97M-V's values on a cluster lay a mean 0.07 eV (6%) from its values on the whole slab in our DFT code, mostly binding more, and 0.19 eV (25%) for one adsorption.", "zero_point_terms": "They are harmonic, from the vibrations of 17 atoms at and around the reacting bonds, with all the others held. DFT's are from central differences of 0.03 Å, which soften the turning of an X–H, so that a free H₂'s or HF's reads up to about 200i cm⁻¹. "}, "known_errors": ["Where 17 saddles from the same search were set against experiments, mostly for small molecules on silicon and metals, r²SCAN+rVV10's energy from the gas was off by 0.38 eV on average (70% of their mean size), and too low in 16. Against seven measured activation energies of eliminations from silanes, halodisilanes and germanes in the gas, r²SCAN+rVV10 with zero-point terms was off by 0.18 eV on average (8%), and missed our mark on the changes between like reactions (0.28 eV off, or about 100% of their mean size). On those molecules ωB97M-V (7%) and CCSD(T) (5%) met our marks. The highest step of one atom's removal didn't predict the measured activation energies of eight whole etches of Si and SiO₂, and missed our mark. Three of those, all by halogens or their atoms, had a stage for which no path to a stable product was found, and the other five were off by 0.8 eV on average (about 80%). These checks, and any counts of repeated searches, are from calculations in our DFT code, another code. The quickest 26 of 28 steps that were searched afresh in both codes had the same sort of outcome, though in one a search found only a part of the path. Their r²SCAN+rVV10 barriers and other energies differed by a mean 0.018 eV (under 2%), and by at most 0.05 eV but for two reaction energies (0.13 and 0.28 eV), whose searches probably found different products. The other 2 weren't compared.", "In a random 44 steps with a whole barrier, a harder search from another seed moved that by a mean 0.04 eV (3%), and lowered no highest saddle by over 0.05 eV, but in two it found only a barrier 0.3 or 0.5 eV (5 or 48%) higher. Of eight with a partial or stray path, it lowered one by 1.05 eV (75% of those barriers' mean). Of 11 with no barrier, it gave a saddle in one. ", "Energies are electronic ones, extrapolated to no smearing, with no zero-point, thermal or entropy terms and no spin–orbit coupling. They hold for this slab and coverage, and the slab's size wasn't varied for this case.", "A lower adsorbed form may still lie nearby. "], "doubts": ["The alloy is one random arrangement, with each layer half Ge and every dimer Si–Ge, whereas Ge gathers at a real face."], "reacting_bonds": {"mechanism_searched": "The reacting Ge atom gains OH, and the Si atom from which it parts gains H. The proton goes by way of a second H₂O, which takes it and gives up one of its own.", "site_and_mechanism": "by a relay", "bonds_to_form": ["Ge50–O82", "O85–H83", "Si42–H86"], "bonds_to_break": ["O82–H83", "O85–H86", "Ge50–Si42"]}, "outcome": "One saddle was found on the path.", "values": [{"quantity": "barrier", "definition": "The energy of the saddle less that of the adsorbed complex. The path itself starts 0.15 eV above the latter, and no barrier between those two was calculated.", "eV": {"r²SCAN+rVV10": 2.06, "HSE06-D3(BJ)": 2.2, "rev-vdW-DF2": 1.94, "RPBE": 2.09, "ωB97M-V on a cluster": 2.34, "r²SCAN+rVV10 on a finer k-mesh": 2.06}, "agreement": "The slab's 3 methods with dispersion span 0.26 eV, or 13% of r²SCAN+rVV10's value.", "zero_point_term_to_add_eV": {"r²SCAN+rVV10": -0.17}}, {"quantity": "saddle's energy from the gas", "definition": "The energy of the saddle less that of the reactants apart. It's negative where the saddle lies below the gas's level.", "eV": {"r²SCAN+rVV10": 1.03, "HSE06-D3(BJ)": 1.3, "rev-vdW-DF2": 1.04, "RPBE": 2.02, "ωB97M-V on a cluster": 1.42, "r²SCAN+rVV10 on a finer k-mesh": 1.03}, "agreement": "The slab's 3 methods with dispersion agree on the sign, and span 0.27 eV, or 26% of r²SCAN+rVV10's value. RPBE, without dispersion, has the same sign as r²SCAN+rVV10.", "zero_point_term_to_add_eV": {"r²SCAN+rVV10": 0.03}}, {"quantity": "reverse barrier", "definition": "The energy of the saddle less that of the path's end.", "eV": {"r²SCAN+rVV10": 1.27, "HSE06-D3(BJ)": 1.31, "rev-vdW-DF2": 1.17, "RPBE": 1.26, "ωB97M-V on a cluster": 1.59, "r²SCAN+rVV10 on a finer k-mesh": 1.27}, "agreement": "The slab's 3 methods with dispersion span 0.14 eV, or 11% of r²SCAN+rVV10's value.", "zero_point_term_to_add_eV": {"r²SCAN+rVV10": -0.06}}, {"quantity": "adsorption energy", "definition": "The energy of the adsorbed complex less that of the reactants apart. It's negative where the gas binds, before it reacts. Only places near the reacting sites were searched.", "eV": {"r²SCAN+rVV10": -1.03, "HSE06-D3(BJ)": -0.9, "rev-vdW-DF2": -0.9, "RPBE": -0.07, "ωB97M-V on a cluster": -0.92, "r²SCAN+rVV10 on a finer k-mesh": -1.03}, "agreement": "The slab's 3 methods with dispersion agree on the sign, and span 0.13 eV, or 13% of r²SCAN+rVV10's value. RPBE, without dispersion, has the same sign as r²SCAN+rVV10.", "zero_point_term_to_add_eV": {"r²SCAN+rVV10": 0.2}}, {"quantity": "reaction energy", "definition": "The energy of the products apart less that of the reactants apart. It's negative where the step releases energy. The surface after was relaxed from this path's end, and may not be in its lowest form.", "eV": {"r²SCAN+rVV10": 0.27, "HSE06-D3(BJ)": 0.45, "rev-vdW-DF2": 0.32, "RPBE": 0.75, "ωB97M-V on a cluster": 0.31, "r²SCAN+rVV10 on a finer k-mesh": 0.28}, "agreement": "The slab's 3 methods with dispersion agree on the sign, and span 0.18 eV, or 67% of r²SCAN+rVV10's value. RPBE, without dispersion, has the same sign as r²SCAN+rVV10.", "zero_point_term_to_add_eV": {"r²SCAN+rVV10": 0.0}}, {"quantity": "reaction energy before anything leaves", "definition": "The energy of the path's end less that of the reactants apart.", "eV": {"r²SCAN+rVV10": -0.23, "HSE06-D3(BJ)": -0.01, "rev-vdW-DF2": -0.13, "RPBE": 0.75, "ωB97M-V on a cluster": -0.17, "r²SCAN+rVV10 on a finer k-mesh": -0.23}, "agreement": "The slab's 3 methods with dispersion agree on the sign, and span 0.22 eV, or 96% of r²SCAN+rVV10's value. RPBE, without dispersion, has the opposite sign to r²SCAN+rVV10.", "zero_point_term_to_add_eV": {"r²SCAN+rVV10": 0.09}}, {"quantity": "desorption energy of what leaves", "definition": "The energy of the products apart less that of the path's end. It includes the surface's relaxation afterwards, and no barrier to it was searched for.", "eV": {"r²SCAN+rVV10": 0.51, "HSE06-D3(BJ)": 0.46, "rev-vdW-DF2": 0.45, "RPBE": 0.0, "ωB97M-V on a cluster": 0.48, "r²SCAN+rVV10 on a finer k-mesh": 0.51}, "agreement": "The slab's 3 methods with dispersion agree on the sign, and span 0.06 eV, or 12% of r²SCAN+rVV10's value.", "zero_point_term_to_add_eV": {"r²SCAN+rVV10": -0.09}}], "rate_constants": {"about": "log₁₀ of rates in s⁻¹ over one saddle at one site, by harmonic transition-state theory. Each takes its method's energies, and r²SCAN+rVV10's quantum vibrations of the atoms that the zero-point terms cover, with those under 50 cm⁻¹ raised to that. The spread is that of the methods with dispersion. It isn't the whole error, since tunnelling, other paths, anharmonic motion and the other atoms' entropy are left out. None is given where a barrier is too low for the theory, or from a molecule that the method binds by under 3kT. They haven't been checked against measurements, and aren't rates of growth or etching.", "tables": [{"of": "From the adsorbed complex over the saddle. The molecule can desorb instead, so this doesn't rank gases by how readily they react.", "rates": [{"celsius": 25, "log10_per_second": {"r²SCAN+rVV10": -20.1, "HSE06-D3(BJ)": -22.5, "rev-vdW-DF2": -18.2, "RPBE": null, "ωB97M-V on a cluster": -24.9}, "spread_in_decades": 6.7}, {"celsius": 250, "log10_per_second": {"r²SCAN+rVV10": -6.6, "HSE06-D3(BJ)": -8.0, "rev-vdW-DF2": -5.5, "RPBE": null, "ωB97M-V on a cluster": -9.3}, "spread_in_decades": 3.8}, {"celsius": 600, "log10_per_second": {"r²SCAN+rVV10": 0.6, "HSE06-D3(BJ)": -0.2, "rev-vdW-DF2": 1.3, "RPBE": null, "ωB97M-V on a cluster": -1.0}, "spread_in_decades": 2.3}]}, {"of": "Backwards from the path's end over the saddle. The molecule can desorb instead, so this doesn't rank gases by how readily they react.", "rates": [{"celsius": 25, "log10_per_second": {"r²SCAN+rVV10": -8.9, "HSE06-D3(BJ)": -9.6, "rev-vdW-DF2": -7.2, "RPBE": null, "ωB97M-V on a cluster": -14.3}, "spread_in_decades": 7.1}, {"celsius": 250, "log10_per_second": {"r²SCAN+rVV10": -0.3, "HSE06-D3(BJ)": -0.7, "rev-vdW-DF2": 0.6, "RPBE": null, "ωB97M-V on a cluster": -3.4}, "spread_in_decades": 4.0}, {"celsius": 600, "log10_per_second": {"r²SCAN+rVV10": 4.2, "HSE06-D3(BJ)": 4.0, "rev-vdW-DF2": 4.8, "RPBE": null, "ωB97M-V on a cluster": 2.4}, "spread_in_decades": 2.4}]}]}, "notes": ["A separate search over sites and conformers found no product of this equation alone that lies more than 0.05 eV below this path's."], "states": {"about": "All of these are r²SCAN+rVV10's, unless a key names another method. An atom's number is its place in the cell, and a bonded neighbour is any atom within about 1.3 times the sum of the covalent radii, which at a saddle can be a mere contact. Energies count from the surface before the step, with any arriving gas far away. An imaginary wavenumber is from DFT's curvature along a direction that the optimiser's model gave, so its size is roughly a lower limit. Stiff vibrations are the harmonic ones above 1300 cm⁻¹, of the atoms around the reacting bonds alone. A slab's gap and edges are those of the whole thin slab at its k-points, surface states and underside included, so they aren't the material's own. Those points omit Γ, so they can overstate even the slab's gap, and serve only to compare states. Where a molecule has no bound empty level, its LUMO is a state of its box. The dipole is the whole cell's, and is positive where its positive end is on top. Bader's charges are left out where their basins were doubtful, and on a slab with covalent bonds between like atoms, where their signs can mislead. Hirshfeld's are on another scale, and are usually several times smaller. ", "in_order": [{"state": "the surface before the step", "is": "a minimum", "lengths_Å": {"Ge50–Si42": 2.41}, "stiff_vibrations_per_cm": [2144, 2158, 3784], "bonded_neighbours_Å": {"Si42": "Si49 2.36, Si37 2.36, Si34 2.38, Ge50 2.41", "Ge50": "O80 1.81, Si47 2.40, Si42 2.41, Si53 2.46"}, "hirshfeld_charges_e": {"Si42": -0.01, "Ge50": 0.16}, "gap_eV": {"r²SCAN+rVV10": 1.66, "HSE06-D3(BJ)": 2.05}, "band_edges_from_the_vacuum_eV": {"r²SCAN+rVV10": {"highest_filled": -5.11, "lowest_empty": -3.45}, "HSE06-D3(BJ)": {"highest_filled": -5.34, "lowest_empty": -3.29}}, "dipole_e_Å": -0.03}, {"state": "the first arriving gas", "is": "a molecule of H₂O", "lengths_Å": {"O82–H83": 0.96}, "stiff_vibrations_per_cm": [1629, 3778, 3882], "bonded_neighbours_Å": {"O82": "H83 0.96, H84 0.96", "H83": "O82 0.96"}, "hirshfeld_charges_e": {"O82": -0.31, "H83": 0.15}, "homo_lumo_gap_eV": {"r²SCAN+rVV10": 7.19, "HSE06-D3(BJ)": 7.95}}, {"state": "the second arriving gas", "is": "a molecule of H₂O", "lengths_Å": {"O85–H86": 0.96}, "stiff_vibrations_per_cm": [1629, 3778, 3882], "bonded_neighbours_Å": {"O85": "H86 0.96, H87 0.96", "H86": "O85 0.96"}, "hirshfeld_charges_e": {"O85": -0.31, "H86": 0.15}, "homo_lumo_gap_eV": {"r²SCAN+rVV10": 7.19, "HSE06-D3(BJ)": 7.95}}, {"state": "the adsorbed complex", "is": "a minimum off the path, the lowest that was found with the gas whole, which may lie at another site", "energy_eV": -1.03, "lengths_Å": {"O85–H83": 2.06, "O82–H83": 0.97, "O85–H86": 0.96, "H87–O80": 1.75, "O82–H81": 1.86}, "bonded_neighbours_Å": {"O80": "H81 0.98, Ge50 1.82", "H81": "O80 0.98", "O82": "H84 0.96, H83 0.97", "H83": "O82 0.97", "O85": "H86 0.96, H87 0.99", "H86": "O85 0.96", "H87": "O85 0.99"}, "hirshfeld_charges_e": {"O80": -0.29, "H81": 0.11, "O82": -0.24, "H83": 0.12, "O85": -0.26, "H86": 0.15, "H87": 0.1}, "gap_eV": {"r²SCAN+rVV10": 1.66, "HSE06-D3(BJ)": 2.05}, "dipole_e_Å": 0.11}, {"state": "the path's start", "is": "a minimum", "energy_eV": -0.87, "lengths_Å": {"Ge50–O82": 3.4, "O85–H83": 3.66, "Si42–H86": 4.14, "O82–H83": 0.96, "O85–H86": 0.96, "Ge50–Si42": 2.41}}, {"state": "the saddle", "is": "a saddle", "energy_eV": 1.03, "lengths_Å": {"Ge50–O82": 1.86, "O85–H83": 1.05, "Si42–H86": 1.79, "O82–H83": 1.42, "O85–H86": 1.24, "Ge50–Si42": 3.33}, "angles_deg": {"H83–O82–Ge50": 117, "Si42–Ge50–O82": 83, "O82–H83–O85": 157, "H86–O85–H83": 91, "O85–H86–Si42": 156, "Ge50–Si42–H86": 60}, "imaginary_wavenumber_per_cm": 1039, "stiff_vibrations_per_cm": [1405, 1574, 2131, 2157, 2409, 3579, 3720, 3775], "bonded_neighbours_Å": {"Si42": "H86 1.79, Si49 2.35, Si37 2.36, Si34 2.37", "Ge50": "O80 1.85, O82 1.86, Si53 2.41, Si47 2.46", "O82": "H84 0.97, Ge50 1.86", "H83": "O85 1.05", "O85": "H87 0.97, H83 1.05, H86 1.24", "H86": "O85 1.24, Si42 1.79"}, "hirshfeld_charges_e": {"Si42": -0.06, "Ge50": 0.28, "O82": -0.25, "H83": 0.11, "O85": -0.16, "H86": 0.03}, "gap_eV": {"r²SCAN+rVV10": 1.62, "HSE06-D3(BJ)": 2.01}, "dipole_e_Å": 0.19}, {"state": "the path's end", "is": "a minimum", "energy_eV": -0.23, "lengths_Å": {"Ge50–O82": 1.82, "O85–H83": 0.98, "Si42–H86": 1.49, "O82–H83": 1.75, "O85–H86": 2.97, "Ge50–Si42": 3.61}, "stiff_vibrations_per_cm": [1657, 2137, 2180, 2202, 3438, 3757, 3786, 3797], "bonded_neighbours_Å": {"Si42": "H86 1.49, Si37 2.35, Si49 2.35, Si34 2.35", "Ge50": "O82 1.82, O80 1.82, Si53 2.43, Si47 2.46", "O82": "H84 0.97, Ge50 1.82", "H83": "O85 0.98", "O85": "H87 0.96, H83 0.98", "H86": "Si42 1.49"}, "hirshfeld_charges_e": {"Si42": 0.07, "Ge50": 0.31, "O82": -0.27, "H83": 0.1, "O85": -0.28, "H86": -0.09}, "gap_eV": {"r²SCAN+rVV10": 1.76, "HSE06-D3(BJ)": 2.16}, "dipole_e_Å": 0.06}, {"state": "the surface after the step", "is": "a minimum", "lengths_Å": {"Ge50–O82": 1.8, "Si42–H86": 1.48, "Ge50–Si42": 3.59}, "stiff_vibrations_per_cm": [2137, 2181, 2201, 3760, 3793], "bonded_neighbours_Å": {"Si42": "H86 1.48, Si37 2.35, Si49 2.35, Si34 2.35", "Ge50": "O82 1.80, O80 1.82, Si53 2.44, Si47 2.46", "O82": "H84 0.97, Ge50 1.80", "H86": "Si42 1.48"}, "hirshfeld_charges_e": {"Si42": 0.06, "Ge50": 0.31, "O82": -0.31, "H86": -0.08}, "gap_eV": {"r²SCAN+rVV10": 1.76, "HSE06-D3(BJ)": 2.16}, "band_edges_from_the_vacuum_eV": {"r²SCAN+rVV10": {"highest_filled": -5.1, "lowest_empty": -3.34}, "HSE06-D3(BJ)": {"highest_filled": -5.34, "lowest_empty": -3.18}}, "dipole_e_Å": -0.02}, {"state": "the leaving gas", "is": "a molecule of H₂O", "lengths_Å": {"O85–H83": 0.96}, "stiff_vibrations_per_cm": [1632, 3781, 3885], "bonded_neighbours_Å": {"H83": "O85 0.96", "O85": "H83 0.96, H87 0.96"}, "hirshfeld_charges_e": {"H83": 0.15, "O85": -0.31}, "homo_lumo_gap_eV": {"r²SCAN+rVV10": 7.19, "HSE06-D3(BJ)": 7.95}}]}, "structures": {"about": "Positions in Å of the reacting groups and the atoms that hold them, with the vacuum along +z. The minima and saddles are r²SCAN+rVV10's. The slab is periodic in its plane, so two bonded atoms may be printed a cell apart.", "the path's start": "Si34 5.53 8.30 12.67; Si37 8.28 5.54 12.40; Si42 6.96 6.83 13.89; Si47 9.79 9.64 13.89; Si49 6.06 5.05 15.15; Ge50 8.84 7.77 15.06; Si53 10.56 6.02 15.17; O80 8.31 8.28 16.77; O82 8.31 5.63 17.64; H83 7.41 5.39 17.90; H84 8.30 6.60 17.59; O85 5.55 8.20 16.48; H86 5.03 8.87 16.93; H87 6.48 8.39 16.72", "the saddle": "Si34 5.51 8.25 12.59; Si37 8.29 5.63 12.44; Si42 6.96 6.92 13.91; Si47 9.83 9.63 14.05; Si49 6.04 5.10 15.08; Ge50 9.58 7.86 15.73; Si53 10.76 5.83 15.17; O80 10.83 8.49 16.95; O82 8.34 7.79 17.12; H83 7.05 8.33 16.85; H84 8.86 8.11 17.88; O85 6.19 8.53 16.28; H86 6.73 8.07 15.26; H87 6.06 9.49 16.20", "the path's end": "Si34 5.47 8.30 12.59; Si37 8.28 5.56 12.36; Si42 6.86 6.81 13.76; Si47 9.85 9.64 14.06; Si49 6.06 5.09 15.14; Ge50 9.60 7.94 15.82; Si53 10.73 5.88 15.19; O80 10.68 8.54 17.17; O82 8.11 7.87 16.85; H83 6.40 8.11 16.53; H84 8.41 8.05 17.75; O85 5.45 8.21 16.29; H86 7.78 7.73 14.49; H87 5.18 9.03 16.71"}, "run_times": ["relaxations with the learned potential PET-MAD and D3(BJ) (81 atoms): 56 s on 8 vCPUs (AMD EPYC).", "search for the step's paths with the learned potential PET-MAD and D3(BJ) (87 atoms): 2,757 s on 16 vCPUs (AMD EPYC).", "starts for a second search with the learned potential PET-MAD and D3(BJ) (87 atoms): 377 s on 8 vCPUs (AMD EPYC).", "searches for saddles and their ends with a learned potential, and not DFT (87 atoms): 88 s on one shared H100.", "single points on a second search's paths with the learned potential PET-MAD and D3(BJ) (87 atoms): 84 s on 4 vCPUs (AMD EPYC).", "search for the lowest product with the learned potential PET-MAD and D3(BJ), 2 runs (84 to 87 atoms): 301 to 332 s each on 16 vCPUs (AMD EPYC).", "first guesses at the step's saddles with the learned potential PET-MAD and D3(BJ) (84 atoms): 209 s on 16 vCPUs (AMD EPYC).", "relaxations with a learned potential, and not DFT (84 atoms): 34 s on one shared H100.", "checks of the proposed structures with the learned potential PET-MAD and D3(BJ) (84 atoms): 14 s on 8 vCPUs (AMD EPYC).", "search for adsorbed complexes with the learned potential PET-MAD and D3(BJ), 2 runs (87 atoms): 733 to 759 s each on 16 vCPUs (Intel Xeon).", "single points of a molecule or a capped cluster in HSE06-D3(BJ), ωB97M-V, r²SCAN+rVV10, in a triple-zeta basis, in PySCF, 5 runs (26 to 32 atoms): 270 to 414 s each on 16 vCPUs (AMD EPYC, Intel Xeon).", "single points of a molecule or a capped cluster in HSE06-D3(BJ), ωB97M-V, r²SCAN+rVV10, in a triple-zeta basis, in PySCF, 2 runs (3 atoms): 12 s each on 8 vCPUs (AMD EPYC, Intel Xeon)."]}